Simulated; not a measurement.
{"formula": "VCoNiZn", "space_group": "P4mm", "property": "magnetic ground state among collinear orders", "method": {"name": "r²SCAN", "program": "dft", "known_error": "On metals of V to Ni other than oxides and halides in our tests, it told rightly whether a magnet has a net moment or is an antiferromagnet in 82 of 96, made strong magnets' net moments 14% too large on average, and gave moments to 13 of 22 that have no magnetic order. Its competing phases and elements may have used any of our builds. Put on one zero, their energies agreed within 0.13 meV per atom in nine of ten, but about one magnetic run in fifty ended in another state."}, "notes": ["The moments are spins alone, and a site's is that within a sphere whose radius is about 0.4 of its atom's shortest bond.", "The polarisation is averaged over about 0.1 eV.", "Moments that are too large can reverse the polarisation's sign, as they do in iron.", "r²SCAN puts the magnetic metals Cr, Fe and Co too low in energy beside many of their compounds, so one that has been made can seem unstable, most of all where that element is among its competing phases.", "In our tests r²SCAN made most magnetic metals' net moments too large, a few by over half. A weak moment can be several times too large, and even a large one may not be real."], "caution": "Some of these results are doubtful; see the notes after them.", "values": {"magnetic_order": "ferromagnetic", "kind_of_order_is_decided_in_this_method": true, "net_moment_μB_per_formula_unit": 2.1, "magnetisation_T": 0.52, "site_moments_μB": {"V": 0.48, "Co": 1.32, "Ni": 0.39}, "spin_polarisation_at_fermi_level_percent": 54, "list_of_orders": [{"order": "spins opposed in half of the Co–V pairs at 2.42 Å, all of the Co–Co pairs at 2.68 Å, half of the Co–V pairs at 5.33 Å and all of the Co–Co pairs at 6.49 Å", "energy_meV_per_magnetic_atom": -47}, {"order": "spins opposed in all of the Co–Co pairs at 2.68 Å and all at 6.49 Å (no moment on V)", "energy_meV_per_magnetic_atom": -32}, {"order": "spins opposed in half of the Co–Co pairs at 2.68 Å and all at 6.49 Å (0.1 μB on V)", "energy_meV_per_magnetic_atom": -21}, {"order": "parallel spins (0.8 μB on Co)", "energy_meV_per_magnetic_atom": 0}, {"order": "spins opposed in all of the Co–V pairs at 2.42 Å, none of the Co–Co pairs at 2.68 Å, none of the Co–V pairs at 5.33 Å and all of the Co–Co pairs at 6.49 Å (0.7 μB on V and 0.3 μB on Co)", "energy_meV_per_magnetic_atom": 15.1}]}, "structure": {"cell": {"a": 2.883, "c": 5.701}, "sites": [["V", "1a", 0, 0, 0], ["Co", "1b", 0.5, 0.5, 0.2346], ["Ni", "1b", 0.5, 0.5, 0.7523], ["Zn", "1a", 0, 0, 0.4955]], "relaxed_in": "r²SCAN", "starting_structure": "a calculated one from the Alexandria database"}, "ground_state": {"method": "r²SCAN", "program": "dft", "energy_above_hull_meV_per_atom": 54}, "notes_on_the_results": {"notes": ["By their coarse meshes of k-points, the list's energies can be several meV off.", "In a separate calculation of its elastic constants at 0 K, a strain lowered the structure's energy, so it came out mechanically unstable. These values are for it undistorted.", "The crystal's relaxation moved far from the starting structure.", "This is the lowest state found from 16 collinear starts. The list's distances and energies, per Co, are from rougher runs with fewer k-points, on the structure to which parallel spins first relaxed. With the two compared states relaxed and with the full k-points, the best other state (spins opposed in half of the Co–Co pairs at 2.68 Å and all at 6.49 Å) lies 12.2 meV per Co higher. The list leaves out further states, from −16.8 up.", "The list's differences are far larger than the final runs', so its states probably have other fillings of the orbitals, and those differences aren't couplings of the spins."]}}